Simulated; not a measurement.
{"formula": "YSc3Al4", "space_group": "Pmma", "property": "electric field gradients and quadrupole couplings", "method": {"name": "r²SCAN", "program": "dft", "known_error": "In our tests on 74 crystals, 83 quadrupole couplings of various elements lay typically 10% from the measured ones, and within 25% four times in five, though small ones can be far off."}, "notes": ["The gradients are for atoms at rest. Vzz is the tensor's principal value of largest size. A coupling is the size of eQVzz/h, for the isotope's tabulated quadrupole moment Q (Stone, IAEA, INDC(NDS)-0833, 2021). A site's number counts its element's sites in the structure's order."], "caution": "Some of these results are doubtful; see the notes after them.", "structure": {"cell": {"a": 9.815, "b": 6.426, "c": 5.149}, "sites": [["Y", "2a", 0, 0, 0], ["Sc", "2b", 0, 0.5, 0], ["Sc", "2e", 0.25, 0, 0.4022], ["Sc", "2f", 0.25, 0.5, 0.3731], ["Al", "4h", 0, 0.2669, 0.5], ["Al", "4k", 0.25, 0.2678, 0.8648]], "relaxed_in": "r²SCAN", "starting_structure": "a calculated one from the Alexandria database"}, "values": {"sites": {"Y": {"Vzz_1e21_V_per_m2": 2.98, "asymmetry": 0.31}, "Sc1": {"Vzz_1e21_V_per_m2": 0.54, "asymmetry": 0.72, "isotope": "45Sc", "quadrupole_coupling_size_MHz": 2.86, "highest_NQR_line_MHz": 0.579}, "Sc2": {"Vzz_1e21_V_per_m2": -1.57, "asymmetry": 0.44, "isotope": "45Sc", "quadrupole_coupling_size_MHz": 8.36, "highest_NQR_line_MHz": 1.75}, "Sc3": {"Vzz_1e21_V_per_m2": 0.37, "asymmetry": 0.67, "isotope": "45Sc", "quadrupole_coupling_size_MHz": 1.98, "highest_NQR_line_MHz": 0.405}, "Al1": {"Vzz_1e21_V_per_m2": -2.23, "asymmetry": 0.39, "Vzz_axis": "at 47° to its shortest bond (to Sc)", "isotope": "27Al", "quadrupole_coupling_size_MHz": 7.91, "highest_NQR_line_MHz": 2.31}, "Al2": {"Vzz_1e21_V_per_m2": 1.0, "asymmetry": 0.32, "Vzz_axis": "towards a neighbouring Al", "isotope": "27Al", "quadrupole_coupling_size_MHz": 3.54, "highest_NQR_line_MHz": 1.04}}}, "ground_state": {"method": "r²SCAN", "program": "dft", "energy_above_hull_meV_per_atom": 32, "magnetic_order": "none"}, "notes_on_the_results": {"notes": ["By Löwdin's projections, Al1's p orbital along the axis of Vzz holds 0.97 electrons, and the two across it 0.76 each on average; Al2's p orbital along the axis of Vzz holds 0.78 electrons, and the two across it 0.85 each on average. These counts move charge from anions to cations, so they compare only between sites with like neighbours, and to about 0.03 electron. In our tests such counts followed large changes of a gradient, but not always those of about 10%.", "At Y, Sc1, Sc2 and Sc3, a coarser mesh of k-points may change the gradient by up to a quarter, or by 0.04 × 10²¹ V/m² where it is small."]}, "run_times": {"this_property": ["r²SCAN single point with electric field gradients, 2 runs (16 atoms): 10 s (280 k-points) and 17 s (600 k-points) on 16 vCPUs (AMD EPYC).", "r²SCAN single point (16 atoms, 280 k-points): 13 s on 16 vCPUs (AMD EPYC).", "Together these used 11 vCPU-minutes."]}}